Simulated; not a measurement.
{"formula": "C6H4Cl4GaNSTe", "space_group": "P-1", "property": "Bader charges", "method": {"name": "r²SCAN+rVV10, with Bader's analysis of the density", "program": "our DFT code", "known_error": "In our tests on over 100 crystals, our DFT code's and VASP's mean charges of an element differed by 0.01 e in the median, and by about 0.3 e at most, in perchlorates, where our DFT code's match a calculation with all the electrons."}, "notes": ["Sites are numbered by element in the order of the structure's list, and are given only where an element's atoms differ by 0.05 e or more.", "A Bader charge is not an oxidation state: in a salt it's usually smaller, and in an alloy it also counts how the atoms share the space.", "Our own script averages the atoms' charges, and gives any maximum of the density on a bond between two like atoms of a non-metal or metalloid to those atoms.", "The values leave out spin–orbit coupling.", "The remaining notes are on the crystal's structure and ground state.", "Without spin–orbit coupling, a narrow gap in r²SCAN+rVV10 of a compound of Sb, Te, Hg or Tl can be too wide as well as too narrow."], "values": {"mean_charges_e": {"N": -1.3, "H": 0.1, "Ga": 1.65, "C": 0.06, "Te": 1.36, "S": 0.02, "Cl": -0.62}, "charges_of_unlike_sites_e": {"C1": -0.01, "C2": 0.6, "C3": 0.0, "C4": -0.24, "C5": -0.02, "C6": 0.02}, "mean_basin_volumes_Å3": {"N": 13.6, "H": 6.3, "Ga": 10.7, "C": 10.6, "Te": 27.7, "S": 26.4, "Cl": 33.6}}, "structure": {"cell": {"a": 7.654, "b": 9.583, "c": 9.463, "alpha": 116.1, "beta": 97.47, "gamma": 94.62}, "sites": [["N", "2i", 0.0652, 0.1291, 0.1265], ["H", "2i", 0.0211, 0.6, 0.8453], ["H", "2i", 0.0921, 0.6553, 0.389], ["H", "2i", 0.2994, 0.6724, 0.6215], ["H", "2i", 0.3929, 0.4351, 0.6274], ["Ga", "2i", 0.3818, 0.2089, 0.8525], ["C", "2i", 0.0691, 0.4074, 0.2566], ["C", "2i", 0.1226, 0.2674, 0.2536], ["C", "2i", 0.1328, 0.5488, 0.387], ["C", "2i", 0.242, 0.2791, 0.3915], ["C", "2i", 0.2505, 0.5584, 0.5202], ["C", "2i", 0.3037, 0.4264, 0.5241], ["Te", "2i", 0.1431, 0.937, 0.1207], ["S", "2i", 0.3079, 0.1116, 0.386], ["Cl", "2i", 0.1829, 0.3634, 0.873], ["Cl", "2i", 0.25, 0.9688, 0.691], ["Cl", "2i", 0.3938, 0.7338, 0.2454], ["Cl", "2i", 0.4971, 0.2301, 0.0858]], "relaxed_in": "r²SCAN+rVV10", "starting_structure": "a measured one from the Crystallography Open Database"}, "ground_state": {"method": "r²SCAN+rVV10", "program": "our DFT code", "energy_above_hull_meV_per_atom": 239, "magnetic_order": "none"}, "run_times": {"this_property": ["Our DFT code, r²SCAN+rVV10 single point with Bader charges (36 atoms, 80 k-points): 20 s on 16 vCPUs (AMD EPYC)."]}}